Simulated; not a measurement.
{"material": "amorphous SiO₂/largely crystalline HfO₂ with an oxide layer of 50% U and 50% Zr", "family": "dipole layers between amorphous silica and largely crystalline hafnia", "design": {"dopant": "U", "codopant": "Zr", "share": 50}, "added_cations_1e14_per_cm2": {"U": 3.63, "Zr": 3.63}, "method": "Learned potentials made this structure. NEP89 quenched the two films, and PET-MAD relaxed them, and then, with every mass set to 25 u, melted the middle of the stack at 5000 K, held it at 3200 K for 4.5 ps, cooled it to 1400 K in 9 ps and then to 100 K, and relaxed it. r²SCAN at 500 eV (PAW, Γ point, dipole correction) then relaxed it for up to 12 steps, towards 0.12 eV/Å. Atoms tagged 0 stayed where the potentials put them, and those tagged 2 moved as one body. The undoped stacks' and crystalline oxides' values were calculated beforehand in the DFT code, with the same PAW files. A threshold shift is the vacuum step of a blank, which is the same stack with a layer of HfO₂, less this stack's.", "check_against_measurements": "This method missed its check: for six elements, differences between mean shifts were 0.32 V off, where 0.25 was allowed and predicting no change gives 0.44. That supports a large change's direction, and not its size. The other quantities are unchecked. No measured shift was compared for U. No measured shift was compared for Zr.", "limits": "There is no silicon channel, gate metal or fixed charge, and the layer was put at the interface by hand. The potentials have no explicit long-range electrostatics. PET-MAD's energies favour large dipoles more than r²SCAN's do, so it probably exaggerates differences between layers. The slab's free faces can set its gap. The melt's height is fixed by an assumed volume for each oxide, which the added thickness mostly repeats.", "note": "This is one small glass. Its step scatters from glass to glass by 0.6 to 1.2 V, depending on the layer, so only the mean of many is a prediction. A state's shares are as the DFT code divides it among the atoms, and another division would give other shares.", "zero_of_the_shifts": "The blank only adds HfO₂ to HfO₂, which should shift nothing, yet its vacuum step lies 0.26 ± 0.05 V from that of the stack with no layer, for an unknown cause. So the zero of these shifts is unsure by about that much, and those from the blank were mostly more negative than the measured ones. This layer's mean shift is negative from the blank and positive from the stack with no layer, so the calculation doesn't show which way it moves a threshold.", "threshold_shift_of_all_cells_V": {"mean": -0.184, "standard_error": 0.067, "cells": 123, "mean_from_the_stack_with_no_layer": 0.084}, "r2SCAN": {"vacuum_step_hafnia_less_silica_eV": -1.392, "slab_gap_eV": 1.746, "highest_filled_state_shares": {"O": 0.95, "Si": 0.01, "Hf": 0.03, "U": 0.02, "Zr": 0.0}, "lowest_empty_state_shares": {"O": 0.09, "Si": 0.0, "Hf": 0.0, "U": 0.91, "Zr": 0.0}, "threshold_shift_V": 0.476, "largest_force_left_eV_per_angstrom": 0.092, "dopants": {"U": {"effective_coordination_number": 4.7, "oxygen_bond_angstrom": 2.021, "share_of_its_oxygens_on_Si": 0.26, "share_of_its_oxygens_on_Hf": 0.52}, "Zr": {"effective_coordination_number": 5.68, "oxygen_bond_angstrom": 2.105, "share_of_its_oxygens_on_Si": 0.37, "share_of_its_oxygens_on_Hf": 0.32}}, "Si_O_Si_bridges": 40, "oxygens_on_one_Si": 16, "O_O_bonds": 0}, "structure_from_the_learned_potentials": {"cell_angstrom": [10.5, 10.5, 31.0], "elements": "O O O O O O O O O O Si O O Si O Si O Si Si Si O O Si O Si Si O O O O O O O O O Si Si Si Si O O O O Si Si Si Si O O O O O O Si O Si Si Si O Si Si O O O Si O O O O O O O O O Hf O O Hf O O O O Hf Hf O Hf Hf O O O O O O O Hf Hf Hf O O O Hf O O O O Hf O O O O O Hf Hf O O O O Hf O O O Hf Hf O O Hf Hf O O O Hf O Hf O O Hf Hf O Hf O Hf O O O O U O O O O O Zr O O Zr Zr U O O O O U O O O O U Zr O O O O", "tags": "1111110101100110011011001100011111101000000011001010110101000101010000002122121222221111211211111221122111122212122222112121221122222111112122111111111111111111111111111111", "positions_angstrom": [[2.336, 6.739, 12.95], [6.814, 9.458, 13.039], [8.304, 9.596, 10.622], [3.914, 2.278, 12.427], [10.139, 4.119, 10.901], [2.244, 2.272, 21.794], [4.453, 9.65, 7.258], [1.404, 0.612, 13.847], [8.537, 1.467, 6.81], [9.084, 6.37, 11.654], [3.905, 6.32, 12.774], [7.376, 3.233, 5.497], [0.946, 4.693, 7.498], [3.096, 3.599, 12.846], [5.883, 0.088, 11.074], [6.876, 3.673, 9.42], [5.668, 2.308, 7.022], [7.999, 6.74, 17.002], [1.05, 3.366, 10.894], [7.638, 4.477, 6.538], [7.569, 4.636, 10.486], [6.966, 2.113, 9.891], [7.037, 1.801, 6.282], [3.736, 7.984, 9.317], [2.963, 8.143, 16.641], [9.799, 10.048, 10.079], [4.227, 7.091, 6.91], [0.634, 2.072, 7.09], [2.06, 8.692, 7.392], [3.667, 1.47, 15.221], [4.815, 7.313, 13.596], [4.292, 6.289, 11.193], [9.446, 1.384, 13.383], [2.788, 7.291, 18.003], [0.928, 2.058, 11.768], [10.15, 5.696, 7.522], [1.347, 6.85, 14.212], [1.544, 3.213, 7.828], [5.978, 0.838, 9.669], [6.539, 0.26, 5.905], [0.088, 8.867, 9.224], [5.784, 6.479, 8.887], [7.687, 3.846, 8.036], [4.573, 2.698, 8.148], [6.927, 9.315, 11.44], [4.973, 7.215, 10.087], [0.469, 8.68, 7.642], [9.09, 5.178, 6.397], [6.137, 8.078, 10.805], [5.279, 3.87, 9.062], [2.98, 7.88, 21.214], [10.352, 9.984, 6.866], [4.068, 4.792, 13.323], [0.292, 0.892, 12.656], [9.738, 0.863, 8.997], [2.104, 1.725, 14.823], [5.798, 6.813, 7.28], [9.08, 5.269, 10.5], [4.536, 1.378, 9.103], [9.944, 0.983, 7.396], [3.575, 8.362, 7.728], [0.077, 10.259, 11.494], [6.461, 5.6, 6.451], [2.233, 4.207, 11.604], [6.073, 9.755, 7.121], [2.088, 3.177, 14.081], [9.519, 5.755, 9.015], [6.605, 8.215, 6.969], [3.15, 3.108, 7.487], [6.627, 10.364, 8.537], [1.504, 2.949, 9.415], [10.481, 7.232, 7.125], [4.696, 1.251, 23.686], [10.186, 10.045, 17.858], [1.194, 7.972, 25.076], [1.191, 9.226, 23.492], [6.286, 0.043, 17.911], [6.442, 5.388, 23.975], [5.752, 10.478, 15.297], [1.196, 6.5, 23.688], [6.442, 4.013, 25.446], [8.19, 9.228, 23.493], [9.943, 5.389, 23.976], [4.695, 2.72, 25.077], [8.487, 4.568, 19.494], [3.149, 1.228, 20.256], [9.632, 1.22, 20.174], [9.839, 5.25, 21.717], [8.193, 6.503, 23.685], [1.3, 5.612, 20.027], [8.519, 1.608, 18.388], [1.197, 3.975, 23.496], [6.514, 10.37, 21.844], [10.043, 2.726, 21.468], [4.663, 4.208, 21.09], [1.355, 8.992, 21.291], [2.866, 5.43, 18.624], [2.945, 1.573, 25.503], [2.943, 4.014, 25.454], [1.205, 1.976, 16.185], [8.243, 3.941, 21.407], [9.939, 1.574, 25.503], [2.945, 6.824, 25.503], [6.474, 4.856, 21.792], [2.047, 7.405, 15.515], [9.828, 6.126, 19.562], [7.315, 8.142, 16.448], [6.443, 9.264, 25.451], [8.194, 1.256, 23.677], [4.694, 6.503, 23.684], [2.963, 10.358, 21.904], [9.941, 0.138, 23.976], [1.502, 0.592, 17.762], [6.442, 6.822, 25.502], [9.943, 6.824, 25.502], [4.7, 9.227, 23.491], [4.691, 3.976, 23.494], [2.943, 0.138, 23.976], [6.473, 7.859, 21.211], [6.599, 2.573, 16.052], [1.192, 1.251, 23.692], [4.717, 8.876, 21.424], [4.695, 7.972, 25.075], [9.979, 7.9, 20.808], [2.944, 9.265, 25.444], [8.193, 2.722, 25.072], [6.332, 0.983, 19.916], [4.662, 10.239, 19.972], [8.194, 3.98, 23.49], [6.448, 1.571, 25.5], [8.193, 7.973, 25.077], [9.942, 4.016, 25.447], [6.446, 0.136, 23.975], [7.782, 2.092, 20.818], [1.689, 10.149, 19.707], [0.635, 4.245, 16.336], [8.137, 8.888, 21.412], [4.498, 8.157, 16.178], [1.193, 2.724, 25.08], [6.543, 2.007, 13.407], [2.944, 5.386, 23.98], [9.938, 9.265, 25.448], [3.973, 9.923, 13.187], [3.0, 5.019, 21.925], [7.354, 7.001, 14.022], [9.035, 6.098, 13.803], [2.498, 4.394, 17.001], [0.677, 5.363, 14.602], [9.103, 6.292, 15.895], [2.887, 3.517, 19.816], [8.408, 4.199, 13.779], [7.578, 3.502, 17.669], [8.098, 10.055, 19.763], [9.199, 3.308, 16.259], [8.252, 2.334, 14.665], [5.088, 1.358, 16.806], [1.334, 3.85, 21.195], [10.478, 7.62, 13.772], [2.363, 9.64, 16.791], [4.911, 2.184, 20.87], [7.1, 5.419, 17.24], [8.259, 10.087, 17.491], [8.69, 7.314, 18.378], [4.635, 5.35, 19.51], [5.958, 2.52, 18.489], [8.484, 0.434, 15.79], [5.131, 0.774, 13.326], [5.926, 8.388, 14.811], [0.101, 5.289, 17.88], [0.782, 1.964, 19.275], [9.949, 10.384, 21.743], [3.408, 1.306, 18.152]]}, "structure_after_r2SCAN": {"cell_angstrom": [10.5, 10.5, 31.0], "elements": "O O O O O O O O O O Si O O Si O Si O Si Si Si O O Si O Si Si O O O O O O O O O Si Si Si Si O O O O Si Si Si Si O O O O O O Si O Si Si Si O Si Si O O O Si O O O O O O O O O Hf O O Hf O O O O Hf Hf O Hf Hf O O O O O O O Hf Hf Hf O O O Hf O O O O Hf O O O O O Hf Hf O O O O Hf O O O Hf Hf O O Hf Hf O O O Hf O Hf O O Hf Hf O Hf O Hf O O O O U O O O O O Zr O O Zr Zr U O O O O U O O O O U Zr O O O O", "tags": "1111110101100110011011001100011111101000000011001010110101000101010000002122121222221111211211111221122111122212122222112121221122222111112122111111111111111111111111111111", "positions_angstrom": [[2.451, 6.872, 12.892], [6.899, 9.431, 13.012], [8.331, 9.59, 10.605], [3.954, 2.316, 12.493], [10.131, 4.066, 10.904], [2.531, 2.013, 21.732], [4.453, 9.65, 7.258], [1.549, 0.539, 13.79], [8.537, 1.467, 6.81], [9.154, 6.363, 11.632], [3.986, 6.34, 12.752], [7.376, 3.233, 5.497], [0.946, 4.693, 7.498], [3.093, 3.617, 12.884], [5.905, 0.064, 11.065], [6.876, 3.673, 9.42], [5.668, 2.308, 7.022], [8.182, 6.624, 16.986], [1.064, 3.349, 10.9], [7.638, 4.477, 6.538], [7.577, 4.637, 10.486], [6.963, 2.114, 9.903], [7.037, 1.801, 6.282], [3.736, 7.984, 9.317], [3.203, 7.953, 16.63], [9.819, 10.05, 10.065], [4.227, 7.091, 6.91], [0.634, 2.072, 7.09], [2.06, 8.692, 7.392], [3.821, 1.425, 15.177], [4.967, 7.308, 13.519], [4.346, 6.233, 11.171], [9.581, 1.319, 13.383], [3.031, 7.082, 17.978], [1.018, 2.025, 11.76], [10.15, 5.696, 7.522], [1.501, 6.862, 14.183], [1.544, 3.213, 7.828], [5.978, 0.838, 9.669], [6.539, 0.26, 5.905], [0.088, 8.867, 9.224], [5.784, 6.479, 8.887], [7.687, 3.846, 8.036], [4.573, 2.698, 8.148], [6.959, 9.291, 11.412], [4.975, 7.21, 10.076], [0.469, 8.68, 7.642], [9.09, 5.178, 6.397], [6.142, 8.071, 10.79], [5.279, 3.87, 9.062], [3.277, 7.618, 21.112], [10.352, 9.984, 6.866], [4.022, 4.835, 13.386], [0.41, 0.834, 12.627], [9.738, 0.863, 8.997], [2.25, 1.618, 14.796], [5.798, 6.813, 7.28], [9.098, 5.239, 10.488], [4.536, 1.378, 9.103], [9.944, 0.983, 7.396], [3.575, 8.362, 7.728], [0.133, 10.231, 11.464], [6.461, 5.6, 6.451], [2.2, 4.218, 11.66], [6.073, 9.755, 7.121], [2.113, 3.122, 14.145], [9.519, 5.755, 9.015], [6.605, 8.215, 6.969], [3.15, 3.108, 7.487], [6.627, 10.364, 8.537], [1.504, 2.949, 9.415], [10.481, 7.232, 7.125], [4.994, 0.946, 23.604], [10.449, 9.826, 17.663], [1.492, 7.667, 24.994], [1.49, 8.921, 23.41], [6.552, -0.072, 17.836], [6.741, 5.082, 23.893], [5.86, 10.39, 15.266], [1.494, 6.195, 23.606], [6.74, 3.707, 25.364], [8.488, 8.923, 23.411], [10.242, 5.084, 23.893], [4.994, 2.415, 24.995], [8.804, 4.346, 19.413], [3.427, 0.94, 20.189], [9.903, 0.982, 20.154], [10.144, 4.989, 21.645], [8.491, 6.198, 23.603], [1.56, 5.339, 19.925], [8.833, 1.424, 18.312], [1.495, 3.669, 23.414], [6.811, 10.096, 21.752], [10.306, 2.468, 21.439], [4.955, 3.956, 20.991], [1.65, 8.718, 21.209], [3.123, 5.199, 18.536], [3.244, 1.268, 25.421], [3.241, 3.708, 25.372], [1.382, 1.798, 16.18], [8.541, 3.706, 21.335], [10.237, 1.269, 25.421], [3.244, 6.519, 25.421], [6.76, 4.581, 21.7], [2.247, 7.259, 15.514], [10.117, 5.915, 19.447], [7.498, 8.029, 16.448], [6.741, 8.959, 25.369], [8.492, 0.95, 23.595], [4.992, 6.197, 23.602], [3.248, 10.081, 21.817], [10.239, -0.167, 23.894], [1.747, 0.393, 17.698], [6.74, 6.516, 25.42], [10.242, 6.518, 25.419], [4.998, 8.922, 23.408], [4.989, 3.67, 23.412], [3.241, -0.167, 23.893], [6.78, 7.6, 21.111], [6.79, 2.528, 16.02], [1.491, 0.945, 23.61], [5.013, 8.6, 21.337], [4.993, 7.667, 24.993], [10.282, 7.649, 20.724], [3.242, 8.96, 25.362], [8.492, 2.417, 24.99], [6.592, 0.759, 19.871], [4.948, 9.975, 19.891], [8.492, 3.675, 23.408], [6.746, 1.266, 25.418], [8.491, 7.667, 24.994], [10.24, 3.71, 25.365], [6.744, -0.17, 23.893], [8.055, 1.864, 20.746], [1.944, 9.895, 19.619], [0.897, 4.106, 16.18], [8.426, 8.633, 21.321], [4.734, 7.945, 16.164], [1.492, 2.418, 24.998], [6.648, 1.968, 13.382], [3.243, 5.08, 23.898], [10.237, 8.96, 25.366], [4.05, 9.927, 13.135], [3.295, 4.753, 21.832], [7.504, 6.951, 13.995], [9.201, 6.078, 13.749], [2.743, 4.213, 16.882], [0.852, 5.348, 14.489], [9.24, 6.204, 15.816], [3.169, 3.252, 19.723], [8.618, 4.156, 13.724], [7.843, 3.376, 17.638], [8.401, 9.852, 19.678], [9.415, 3.21, 16.192], [8.383, 2.309, 14.605], [5.313, 1.263, 16.765], [1.623, 3.574, 21.118], [10.616, 7.639, 13.808], [2.639, 9.462, 16.751], [5.166, 1.918, 20.801], [7.312, 5.29, 17.247], [8.513, 9.955, 17.418], [8.956, 7.146, 18.331], [4.89, 5.116, 19.426], [6.254, 2.358, 18.471], [8.595, 0.38, 15.744], [5.22, 0.757, 13.286], [6.099, 8.315, 14.781], [0.375, 5.159, 17.724], [1.066, 1.72, 19.266], [10.238, 10.116, 21.67], [3.672, 1.099, 18.101]]}, "run_times": ["melt and quench of 2 cells with the learned potential PET-MAD, 64 runs (172 atoms): 4,223 to 6,069 s each on 4 vCPUs (AMD EPYC).", "r²SCAN relaxation, 127 runs (172 atoms): 439 to 5,403 s each on 16 vCPUs (AMD EPYC, Intel Xeon).", "HSE06 single point, 4 runs (172 atoms): 706 to 1,193 s each on 16 vCPUs (AMD EPYC, Intel Xeon)."]}